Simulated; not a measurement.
{"formula": "Mg3Ni3MnO8", "space_group": "R-3m", "property": "refractive index and optical absorption", "method": {"name": "r²SCAN+U by independent particles, moved to HSE06's gap, without excitons, local fields, phonons or spin–orbit coupling", "program": "dft", "known_error": "We have no test on magnets, and in our tests on 54 other crystals with direct gaps over 1.2 eV, it missed the refractive index measured below the gap by 3% on average."}, "notes": ["In a magnet one shift for all transitions is crude, and those within an ion's own shell, which colour many such crystals, are missing.", "The onsets share the error of HSE06's gap. In our tests on 44 magnetic insulators of 3d metals, HSE06 missed the measured gap, mostly an edge of absorption, by 0.7 eV on average, and was usually too wide.", "The remaining notes are on the crystal's structure and ground state.", "In our tests on oxides, the gap in r²SCAN with a U missed measured ones by 0.5 eV on average, and was about as often too wide as too narrow.", "r²SCAN+U can choose the wrong magnetic order, or give one to a crystal that really has none."], "values": {"refractive_index_at_long_wavelengths": 2.0, "electronic_permittivity": 3.98, "refractive_index_at_589_nm": 2.05, "refractive_index_at_589_nm_by_polarisation": {"across c": 2.06, "along c": 2.03}, "birefringence_at_long_wavelengths": 0.028, "birefringence_at_589_nm": 0.03, "abbe_number": 25, "onset_of_direct_absorption_at_1_per_μm_eV": 4.21, "onset_above_band_gap_eV": 0.38, "onset_of_direct_absorption_at_10_per_μm_eV": 4.39, "direct_absorption_at_589_nm_per_μm": 0, "efficiency_of_an_ideal_solar_cell_0.5_μm_thick_by_direct_absorption_percent": 0.0}, "structure": {"cell": {"a": 5.91, "c": 14.446}, "sites": [["Mg", "9d", 0.5, 0, 0.5], ["Ni", "9e", 0.5, 0, 0], ["Mn", "3a", 0, 0, 0], ["O", "6c", 0, 0, 0.249], ["O", "18h", 0.1519, 0.8481, 0.0766]], "relaxed_in": "r²SCAN+U (U = 2.4 eV on Ni and 1.7 eV on Mn)", "starting_structure": "a calculated one from the Alexandria database"}, "ground_state": {"method": "r²SCAN+U", "program": "dft", "energy_above_hull_meV_per_atom": 8, "magnetic_order": "antiferromagnetic"}, "notes_on_the_results": {"notes": ["Every transition is moved up by 1.15 eV, which makes the least direct gap 4.00 eV, as in HSE06. The band gap in HSE06 is 3.83 eV, and without phonons nothing is absorbed between the two.", "The transition across r²SCAN+U's least direct gap is forbidden or nearly so: its Kane energy 2|p|²/m is under 0.01 eV. The first transition at that point whose mean Kane energy is 1 eV or more lies 2.56 eV higher.", "Some polarisation reaches 1 per μm at 4.19 eV, and at 4.28 eV all of them do, a spread of 0.09 eV. By axis, it is first reached at 4.19 eV across c and 4.28 eV along c.", "Up to 11 eV, the mean ε₂, smoothed by 0.1 eV, has peaks of 3.3 at 5.0 eV, 4.0 at 6.1 eV and 4.6 at 7.1 eV."]}, "run_times": {"this_property": ["HSE06 single point with band energies (30 atoms, 36 k-points, bands at 2 k-points, spin-polarised): 86 s on 16 vCPUs (AMD EPYC).", "r²SCAN+U single point with independent-particle optics (30 atoms, 200 k-points, 259 bands, k·p interpolation between the k-points, spin-polarised): 2.3 min on 16 vCPUs (AMD EPYC).", "r²SCAN+U single point with independent-particle optics (30 atoms, 200 k-points, 1 k-point for the optics, 83 empty bands, spin-polarised): 56 s on 16 vCPUs (AMD EPYC).", "Together these used 75 vCPU-minutes."]}}